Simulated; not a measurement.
{"formula": "Sr3GaBi", "space_group": "C2/m", "property": "plasma frequency and Fermi velocity", "method": {"name": "r²SCAN+rVV10", "program": "The DFT code and BoltzTraP2 26.3.1", "known_error": "In our tests on 28 metals, its plasma frequencies missed the measured ones by 13% in the median and were mostly too high, most of all in the magnets Fe and FeSn, at 1.7 and 2.6 times the measured."}, "notes": ["BoltzTraP2 interpolated the bands from 637 irreducible k-points. The sums over the Fermi surface are at 300 K, without spin–orbit coupling. The plasma frequency is Drude's, unscreened. All electrons are taken to have one mean free path λ, which isn't calculated. Correlations that make electrons heavier are left out.", "These are the figures of the magnetic order that is given, and can change much with that order."], "caution": "Some of these results are doubtful; see the notes after them.", "structure": {"cell": {"a": 17.622, "b": 4.531, "c": 9.304, "beta": 95.39}, "sites": [["Sr", "4i", 0.05, 0, 0.1754], ["Sr", "4i", 0.2417, 0, 0.8119], ["Sr", "4i", 0.392, 0, 0.4366], ["Ga", "4i", 0.2127, 0, 0.4409], ["Bi", "4i", 0.3921, 0, 0.0766]], "relaxed_in": "r²SCAN+rVV10", "starting_structure": "a calculated one from the Alexandria database"}, "values": {"plasma_frequency_eV": 0.88, "rms_fermi_velocity_1e5_m_per_s": 2.1, "resistivity_times_mean_free_path_1e-16_ohm_m2": 152, "lowest_plasma_frequency_eV": 0.36, "highest_plasma_frequency_eV": 1.27, "resistivity_times_mean_free_path_along_best_axis_1e-16_ohm_m2": 92.9, "resistivity_times_mean_free_path_along_worst_axis_1e-16_ohm_m2": 615}, "ground_state": {"method": "r²SCAN+rVV10", "program": "dft", "energy_above_hull_meV_per_atom": null, "magnetic_order": "antiferromagnetic", "kind_of_order_is_decided_in_this_method": false}, "notes_on_the_results": {"notes": ["The plasma frequency is 1.27 eV along b, 0.76 at 2° from a and 0.36 at 2° from the normal to the ab plane, with a root mean square of 0.88. On their own k-mesh, these sums have 0.25 states per eV and atom at the Fermi level.", "The resistivity times λ is 92.9 × 10⁻¹⁶ Ω m² along b, 135 at 2° from a and 615 at 2° from the normal to the ab plane, with a harmonic mean of 152.", "In this method it has few carriers, whose number rests on a slight overlap of the bands, so these figures are only rough.", "The remaining notes are on the crystal's structure and ground state.", "The magnetic order is undecided, since the lowest states are too close to rank with confidence. The spin density's absolute value adds up to 0.73 μB per formula unit, and the moments within atomic spheres, without their signs, to 0.11. Before it's relaxed, this state lies 6.0 meV per atom below the one without spin. DFT often gives a metal weak moments that the real one lacks, so this one's may not be real.", "The lowest ferrimagnetic state lies 0.3 meV per atom above this one, with the full k-points and before either is relaxed.", "The energy above the hull has no value, since the competing phases weren't searched for spins that no one atom holds, which could lower them too. The crystal's state without spin lies at least 116 meV per atom above the hull, by our list of measured and predicted phases in the same method, and perhaps much more."]}, "run_times": {"this_property": ["r²SCAN+rVV10 single point with band energies, 7 runs (20 atoms, 144 k-points, spin-polarised): from 65 s (bands at 36 k-points) to 9.4 min (bands at 320 k-points) on 16 vCPUs (Intel Xeon), summing to 28 min.", "BoltzTraP2, band interpolation and Boltzmann transport, 4 runs (20 atoms): from 2 s (18 bands, 88 irreducible k-points) to 7 s (20 bands, 637 irreducible k-points) on 4 vCPUs, summing to 16 s.", "Together these used 7.6 vCPU-hours."]}}